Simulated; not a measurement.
{"formula": "Au5Ge", "space_group": "C2", "property": "plasma frequency and Fermi velocity", "method": {"name": "r²SCAN", "program": "The DFT code and BoltzTraP2 26.3.1", "known_error": "In our tests on 28 metals, its plasma frequencies missed the measured ones by 13% in the median and were mostly too high, most of all in the magnets Fe and FeSn, at 1.7 and 2.6 times the measured."}, "notes": ["BoltzTraP2 interpolated the bands from 1379 irreducible k-points. The sums over the Fermi surface are at 300 K, without spin–orbit coupling. The plasma frequency is Drude's, unscreened. All electrons are taken to have one mean free path λ, which isn't calculated. Correlations that make electrons heavier are left out."], "structure": {"cell": {"a": 8.644, "b": 5.071, "c": 5.615, "beta": 120.73}, "sites": [["Au", "2a", 0, 0, 0], ["Au", "4c", 0.167, 0.5028, 1.0016], ["Au", "4c", 0.1705, 0.6667, 0.5065], ["Ge", "2b", 0, 0.1918, 0.5]], "relaxed_in": "r²SCAN", "starting_structure": "a calculated one from the Alexandria database"}, "values": {"plasma_frequency_eV": 5.83, "rms_fermi_velocity_1e5_m_per_s": 9.03, "resistivity_times_mean_free_path_1e-16_ohm_m2": 13.7, "lowest_plasma_frequency_eV": 4.92, "highest_plasma_frequency_eV": 6.31, "resistivity_times_mean_free_path_along_best_axis_1e-16_ohm_m2": 11.9, "resistivity_times_mean_free_path_along_worst_axis_1e-16_ohm_m2": 19.0}, "ground_state": {"method": "r²SCAN", "program": "dft", "energy_above_hull_meV_per_atom": 86, "magnetic_order": "none"}, "notes_on_the_results": {"notes": ["The plasma frequency is 6.31 eV along b, 6.15 at 2° from a and 4.92 at 2° from the normal to the ab plane, with a root mean square of 5.83. On their own k-mesh, these sums have 0.28 states per eV and atom at the Fermi level.", "The resistivity times λ is 11.9 × 10⁻¹⁶ Ω m² along a, 12.2 along b and 19.0 normal to the ab plane, with a harmonic mean of 13.7."]}, "run_times": {"this_property": ["r²SCAN single point with band energies (6 atoms, 420 k-points, bands at 185 k-points): 34 s on 4 vCPUs (AMD EPYC).", "r²SCAN single point with band energies, 4 runs (6 atoms, 420 k-points): from 16 s (bands at 320 k-points) to 37 s (bands at 1,379 k-points) on 16 vCPUs (AMD EPYC), summing to 95 s.", "BoltzTraP2, band interpolation and Boltzmann transport, 3 runs (6 atoms, 3 bands): from 9 s (553 irreducible k-points) to 13 s (1,379 irreducible k-points) on 4 vCPUs (AMD EPYC), summing to 33 s.", "Together these used 30 vCPU-minutes."]}}